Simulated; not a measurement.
{"formula": "Ca6Se5S", "space_group": "C2/m", "property": "lattice thermal conductivity", "of": {"temperature_K": 300}, "method": {"name": "the phonons' Boltzmann equation with three-phonon, four-phonon and isotope scattering, and wave-like tunnelling between branches, on forces from r²SCAN+rVV10", "program": "The DFT code, phono3py 4.13 and FourPhonon 1.3, with our own scripts for the force constants", "known_error": "In our test of r²SCAN near 300 K on 44 crystals that are bonded in three dimensions, it lay typically 13% above single crystals' measured values and 50% above polycrystals', and one in ten was off by a factor of 2."}, "notes": ["Se and S are ordered here on sites with like surroundings, over which a real sample may mix them at random. The conductivity is the ordered model's. Scattering by disorder is left out, so the disordered alloy's may be several times lower, above all where it mixes unlike masses.", "The conductivity is a mean over directions, for the perfect lattice as it is at 0 K, whether or not that survives to this temperature.", "The force constants were fitted to the forces in 118 randomly displaced supercells, with Born charges found by perturbation theory with r²SCAN.", "The strongest bonds set the cubic forces' share, which says little of a loosely held atom.", "The carriers' medians are weighted by the heat that each mode carries, and that of the free path needn't be the product of the other two. These medians follow whichever modes still carry the heat, so more scattering can raise them.", "Branches are counted from the lowest at each wavevector.", "The phonons' mesh has 810 wavevectors, and a listed mode's share of the heat is that of all its equivalent wavevectors together. The modes nearest Γ also stand for the longer waves that the mesh misses, so their shares, and those of the lowest frequencies, depend on the mesh.", "Tunnelling between branches is in the conductivity, and is left out of the shares of the heat and of the medians.", "This cell is nearly made up of copies of a smaller one, whose branches it folds together, so tunnelling's share isn't settled. In our test, on structures that a learned potential relaxed and with its forces, practically pure MgO, Si and AlN in cells of 16 to 64 atoms got 11 to 25% less conductivity than in their own cells, and up to 22% of it counted as tunnelling, against under 1%.", "An element's sites are numbered in the order in which the structure lists them.", "Wavevectors q are in the reciprocal axes of the conventional cell. After ≡ comes the shortest equivalent one.", "The remaining notes are on the crystal's structure and ground state.", "The gap in r²SCAN+rVV10 is typically 20 to 30% too narrow, by our tests."], "structure": {"cell": {"a": 7.19, "b": 12.452, "c": 7.188, "beta": 109.48}, "sites": [["Ca", "4i", 0.2551, 0, 0.7468], ["Ca", "8j", 0.246, 0.3364, 0.7471], ["Se", "2a", 0, 0, 0], ["Se", "4g", 0, 0.3324, 0], ["Se", "4h", 0, 0.1667, 0.5], ["S", "2d", 0, 0.5, 0.5]], "relaxed_in": "r²SCAN+rVV10", "starting_structure": "a calculated one from the Alexandria database"}, "values": {"conductivity_W_per_m_K": 10, "conductivity_by_axis_W_per_m_K": {"a": 10, "b": 9.7, "c": 10}, "principal_conductivities_W_per_m_K": [9.6, 9.7, 11], "isotopically_pure_conductivity_W_per_m_K": 11, "conductivity_in_100_nm_grains_W_per_m_K": 5.7, "conductivity_by_axis_within_one_100_nm_grain_W_per_m_K": {"a": 5.9, "b": 5.3, "c": 5.9}, "frequency_below_which_heat_is_carried_in_100_nm_grains_cm-1": {"50%": 88, "90%": 142}, "percent_of_heat_by_the_lowest_three_branches_in_100_nm_grains": 54, "lattice_thermal_diffusivity_mm2_per_s": 6.5, "isochoric_heat_capacity_MJ_per_m3_K": 1.55, "heat_carriers": {"median_free_path_nm": 51, "median_speed_km_per_s": 2.6, "median_lifetime_ps": 19, "percent_of_heat_capacity_that_carries_half_the_heat": 1.8}, "frequency_below_which_heat_is_carried_cm-1": {"50%": 63, "90%": 125}, "percent_of_heat_by_frequency_cm-1": {"0 to 20": 10, "20 to 40": 21, "40 to 60": 15, "60 to 80": 15, "80 to 100": 15, "100 to 120": 12, "120 to 140": 6, "140 to 160": 2, "over 160": 4}, "percent_of_heat_by_branch": {"1": 38, "2": 16, "3": 17, "4": 4, "5": 4, "6": 4, "7 to 36": 19}, "modes_that_carry_the_most_heat": [{"branch": 1, "at": "q = (0, 1/5, 0)", "equivalent_wavevectors": 2, "frequency_cm-1": 16, "speed_km_per_s": 2.9, "lifetime_ps": 790, "percent_of_heat": 4.2}, {"branch": 2, "at": "q = (1/9, 0, −1/9)", "equivalent_wavevectors": 2, "frequency_cm-1": 18, "speed_km_per_s": 2.8, "lifetime_ps": 570, "percent_of_heat": 2.8}, {"branch": 1, "at": "q = (1/9, 0, −1/9)", "equivalent_wavevectors": 2, "frequency_cm-1": 18, "speed_km_per_s": 2.8, "lifetime_ps": 540, "percent_of_heat": 2.6}, {"branch": 1, "at": "q = (1/9, 1/5, 0)", "equivalent_wavevectors": 4, "frequency_cm-1": 22, "speed_km_per_s": 2.8, "lifetime_ps": 230, "percent_of_heat": 2.0}, {"branch": 1, "at": "q = (0, 1/5, 1/9)", "equivalent_wavevectors": 4, "frequency_cm-1": 22, "speed_km_per_s": 2.9, "lifetime_ps": 230, "percent_of_heat": 2.0}, {"branch": 3, "at": "q = (1/9, 0, 0)", "equivalent_wavevectors": 2, "frequency_cm-1": 28, "speed_km_per_s": 5.1, "lifetime_ps": 120, "percent_of_heat": 2.0}, {"branch": 3, "at": "q = (0, 0, 1/9)", "equivalent_wavevectors": 2, "frequency_cm-1": 28, "speed_km_per_s": 5.1, "lifetime_ps": 120, "percent_of_heat": 2.0}, {"branch": 1, "at": "q = (1/9, 1/5, 1/9)", "equivalent_wavevectors": 4, "frequency_cm-1": 29, "speed_km_per_s": 2.7, "lifetime_ps": 250, "percent_of_heat": 1.6}], "heat_capacity_weighted_anharmonic_linewidth_percent_of_frequency": 0.81, "cubic_forces_at_classical_thermal_displacements_percent_of_harmonic": 17, "four_phonon_percent_of_heat_carrying_phonons_scattering": 8, "tunnelling_percent_of_conductivity": null}, "ground_state": {"method": "r²SCAN+rVV10", "program": "dft", "energy_above_hull_meV_per_atom": 5, "magnetic_order": "none"}, "notes_on_the_results": {"notes": ["The direction of the lowest principal value lies 33° from the normal to b and c.", "The conductivity would be 10% higher without four-phonon scattering, and unchanged in the relaxation-time approximation.", "Our own correction for the longest sound waves, which phono3py's mesh samples poorly, gives 10% of the conductivity.", "The grains' walls are taken to scatter every phonon. The conductivity in grains includes 0.30 W/(m K) of tunnelling, which was calculated again with the walls' scattering added to the modes' widths. The values by axis within one grain include tunnelling.", "By the fitted force constants, the lowest optical mode at Γ is 114 cm⁻¹, with 74% of its kinetic energy on Se (39% on Se3 and 35% on Se2) and 26% on Ca (20% on Ca2); and the lowest mode of the waves that double the cell, at the zone-boundary point q = (1, 0, 0) ≡ (0, 1, 0), is 70 cm⁻¹, with 70% of its kinetic energy on Se (35% on Se3 and 35% on Se2) and 30% on Ca (30% on Ca2). A mode can be low because its atoms are heavy, so these shares needn't show which atom is held most loosely.", "A separate calculation of its harmonic spectrum, by frozen waves, found no imaginary mode at its own wavevectors."]}, "run_times": {"this_property": ["Drawing of randomly displaced supercells: 2 s on 4 vCPUs (AMD EPYC).", "r²SCAN+rVV10 single point, 122 runs: from 7 s (36 atoms, 2×2×2 k-mesh) to 39 s (60 atoms, 16 k-points) on 16 vCPUs (AMD EPYC), summing to 32 min.", "r²SCAN DFPT permittivity and Born charges with their ground state (12 atoms, 36 k-points, further k-points of its own for the field's response): 36 s on 16 vCPUs (AMD EPYC).", "phono3py and FourPhonon, phonon Boltzmann transport with three-phonon scattering and randomly sampled four-phonon processes, after a fit of force constants to given forces (12 atoms, 810 three-phonon q-points): 8.9 min on 16 vCPUs (AMD EPYC).", "Together these used 11 vCPU-hours."]}}